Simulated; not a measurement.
{"formula": "BaAgInTe3", "space_group": "P2_1/m", "property": "orbital make-up of the electronic states", "method": {"name": "r²SCAN+rVV10, with Löwdin's projections of the states", "program": "our DFT code", "known_error": "In our tests on 61 crystals, our DFT code and VASP agreed within 0.05 eV on a centre and 1 point on a share nine times in ten, but another choice of orbitals often changes a share by 10 to 60% of itself, and typically moves a centre by 0.1 eV, or by 0.3 for an early metal's d and 0.7 for a metal's p."}, "notes": ["Our DFT code projects the states on free atoms' orbitals, made orthogonal by Löwdin's method, and our own script averages over energy, so counts and shares are approximate.", "A shell's centre is the mean energy of the middle 80% of its filled states, over all its element's atoms, and its marks are the means around their 10% and 90% points. Its count includes its share of the bonds, so a formally empty shell has one too.", "Energies are from the valence-band top, and states are counted down to −12 eV, or −17 for Ba 5p, In 5s, In 5p, Te 5s and Te 5p. A shell may have gaps between its marks, so its centre is a mean and needn't be a level. Weight in a distant band can pull a mark far out, and the centre too.", "The shares of the highest filled and the lowest empty state are means over any states that are degenerate with them. Those within 0.3 eV can differ, since a flatter band nearby can outweigh that state.", "The rest of the states lies in shells that aren't named, such as most elements' outer s, or in no orbital, as between the atoms. Most metals' empty p shells aren't projected on, so their neighbours' counts and shares take in part of that weight.", "The empty d shell of Ba is projected on for the shares, and not for the counts.", "The d shell of Ba is wide enough to take in part of the neighbours' states, so its weight in the filled states can be too high.", "These states are calculated without spin–orbit coupling, which would split Ba 5p, In 5p and Te 5p.", "The remaining notes are on the crystal's structure and ground state.", "r²SCAN+rVV10 puts Cu's and Ag's filled d levels too high, so such a compound's gap is typically 0.6 to 1.1 eV too narrow, and can close."], "structure": {"cell": {"a": 9.03, "b": 4.52, "c": 9.804, "beta": 104.17}, "sites": [["Ag", "2e", 0.0662, 0.25, 0.078], ["Ba", "2e", 0.1908, 0.25, 0.7563], ["In", "2e", 0.6711, 0.25, 0.6454], ["Te", "2e", 0.1101, 0.25, 0.375], ["Te", "2e", 0.5578, 0.25, 0.3447], ["Te", "2e", 0.7441, 0.25, 0.9549]], "relaxed_in": "r²SCAN+rVV10", "starting_structure": "a calculated one from the Open Quantum Materials Database"}, "values": {"filled_shells": {"Ag 4d": {"electrons_per_atom": 9.9, "centre_eV": -4.27, "lower_mark_eV": -5.0, "upper_mark_eV": -2.7}, "Ba 5p": {"electrons_per_atom": 6.0, "centre_eV": -13.54, "lower_mark_eV": -13.7, "upper_mark_eV": -13.0}, "In 5s": {"electrons_per_atom": 1.1, "centre_eV": -5.92, "lower_mark_eV": -10.7, "upper_mark_eV": -3.7}, "In 5p": {"electrons_per_atom": 1.7, "centre_eV": null, "lower_mark_eV": null, "upper_mark_eV": -1.8}, "Te 5s": {"electrons_per_atom": 1.8, "centre_eV": -10.8, "lower_mark_eV": -11.7, "upper_mark_eV": -8.0}, "Te 5p": {"electrons_per_atom": 4.8, "centre_eV": -2.18, "lower_mark_eV": -4.8, "upper_mark_eV": -0.8}}, "shares_within_0.3_eV_of_the_valence_band_top_percent": {"Te 5p": 79, "Ag 4d": 13, "Ba 5d": 5, "In 5s": 1, "the rest": 2}, "shares_within_0.3_eV_of_the_conduction_band_bottom_percent": {"Te 5p": 39, "In 5s": 34, "Ba 5d": 15, "Te 5s": 2, "Ag 4d": 1, "In 5p": 1, "the rest": 9}, "shares_of_the_highest_filled_state_percent": {"Te 5p": 82, "Ag 4d": 13, "Ba 5d": 4, "the rest": 1}, "shares_of_the_lowest_empty_state_percent": {"Te 5p": 35, "In 5s": 31, "Ba 5d": 18, "Ag 4d": 1, "Te 5s": 1, "the rest": 13}}, "ground_state": {"method": "r²SCAN+rVV10", "program": "our DFT code", "energy_above_hull_meV_per_atom": 63, "magnetic_order": "none"}, "notes_on_the_results": {"notes": ["Part of In 5p lies far down, among the s bands, which pull its lower mark down to −11.1 eV, and can pull its centre too, which comes out at −5.08 eV, so neither is given as a value.", "The highest energy at which Ba 5p holds most of the states is −13.35 eV, and the next band begins 1.40 eV above that."]}, "run_times": {"this_property": ["Our DFT code, r²SCAN+rVV10 single point with density of states, 2 runs (12 atoms, 84 k-points, 504-point k-mesh for the density of states): 46 to 82 s each on 16 vCPUs.", "Of these, the runs added for the analysis of the shells (methods run: r²SCAN+rVV10) used 22 vCPU-minutes.", "Of these, the runs added for the analysis of the band edges (methods run: r²SCAN+rVV10) used 12 vCPU-minutes.", "A calculation may also rest on runs that weren't added for it."]}}